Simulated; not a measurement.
{"title": "Selective deposition: a molecule's loss from a full layer of SiMe₂(NMe₂)₂ [bis(dimethylamino)dimethylsilane] on bare C54-TiSi₂(001), by heat", "notation": "A star marks what is bound to the surface. Where an atom or a bond is called the face's, it may be the layer's.", "scope": "Only a few sorts of loss were searched, and “the by-product” is whatever leaves the layer. The molecule's going back as it came isn't among them. What a scission leaves on the metal wasn't followed further.", "series": [{"series": "Selective deposition: a molecule's loss from a layer of SiMe₂(NMe₂)₂ [bis(dimethylamino)dimethylsilane] on each surface, by heat", "what_changes": "the surface"}, {"series": "Selective deposition: a molecule's loss from a layer of each inhibitor on bare C54-TiSi₂(001), by heat", "what_changes": "the inhibitor"}], "method": {"slab": "The slab was cut from the bulk crystal, with 4 atomic layers. The lowest 2 are held at the bulk's places. It carries a layer of SiC₄H₁₂N and C₂H₆N from SiMe₂(NMe₂)₂, held by Si–Si and N–Ti bonds (SiMe₂(NMe₂)₂ → SiC₄H₁₂N* + C₂H₆N*), with 2 in the cell, or 1.3 per nm². Learned potentials proposed that packing, and it's full by our own criterion. For each sort of loss up to three molecules were tried, from the half that the potential finds better held (or the nearest pairs, for a disulfide), and the easiest is given. A weaker one may go sooner, and the last ones later. For this record DFT relaxed all but the 48 held atoms of the slab's 150 (Ti₃₂Si₆₆C₁₂H₃₆N₄), in a periodic cell of 12.55 by 12.62 Å at 98° (1.57 nm²) that is 27.5 Å high.", "dft": "Plane-wave PAW DFT, with a cutoff of 510 eV (around which the plane waves fade out), a 2×2 mesh of k-points shifted from Γ by 0.5 and 0.5 of a step, Gaussian smearing of 0.2 eV and a dipole correction. Structures were converged on r²SCAN+rVV10's own forces, to 0.03 eV/Å unless a doubt says otherwise, by our optimiser, in which a learned potential only chooses the next point. Each energy is then a single point with a search for lower electronic states, magnetic ones included. The values in optB88-vdW, rev-vdW-DF2 and RPBE are such single points on r²SCAN+rVV10's structures, and not those methods' own minima or saddles. RPBE has no dispersion term, so can put a state that dispersion binds, as it does a large adsorbed molecule, far too high.", "search_for_reactions": "The sorts of reaction were chosen by rule, from the molecule's groups and the face's sites. Each was searched with the potential PET-MAD (PET-MAD-S 1.6, learned from r²SCAN without spin), with D3(BJ) added, from many conformers at a few sites of each kind, by climbing from half-made bonds and by driving them. DFT followed the likeliest paths of the likeliest sorts, going by their tops and by how firmly their products are held. A product is its own path's, and a lower one may lie at another site. A saddle has a negative curvature in DFT, and was followed down on both sides. No barrier was searched for between the layer and a path's own start. A lower path, or another reaction altogether, may exist.", "warnings": "The optimiser's points go through the program's interface for dynamics, which can warn of a trajectory's energy whenever the search jumps to an unrelated structure. A real change of electronic state at a given structure shows against its single point, and is then listed as a doubt.", "states": "All of these are r²SCAN+rVV10's, unless a key names another method. An atom's number is its place in the cell, and a bonded neighbour is any atom within about 1.3 times the sum of the covalent radii, which at a saddle can be a mere contact. Energies count from the surface before the step, with any arriving gas far away. An imaginary wavenumber is from DFT's curvature along a direction that the optimiser's model gave, so its size is a lower limit. Bader's charges are left out where their basins were doubtful, and on a slab with covalent bonds between like atoms, where their signs can mislead. Löwdin's are on another scale, and are too positive by the electrons that their orbitals miss, as their mean shows. The dipole is the whole cell's, and is positive where its positive end is on top. Lists of vibrations hold the other atoms still, and so can give a smaller imaginary one. Positions are those of the molecule and the atoms that hold it, with the vacuum along +z."}, "known_errors": ["This method's transition states missed our check against measurements: r²SCAN+rVV10 put 18 of 19, mostly of small molecules on silicon and metals, lower against the gas than experiments do, and was off by 0.38 eV on average (76% of their mean size, or 3.7 decades in a rate at 250 °C), and rev-vdW-DF2 by 0.30 eV (59%). A second check judged r²SCAN+rVV10's mean errors by pass marks that we fixed beforehand. Its measurements are mostly of small molecules, and its desorptions mostly of weakly bound ones, near 200 K. The 55 free-energy barriers to desorption from metals were 22% off, mostly too high, which passes, but is no better than guessing one value for all (rev-vdW-DF2 was 30% off, mostly too low, and misses). Without Au and Ag r²SCAN+rVV10's error is 32%, which would miss. The 31 on bare oxides and graphite were 18% off, which passes (rev-vdW-DF2 was 29% off, and misses). The 20 prefactors of desorption were 1.5 decades off, mostly too high, which only just passes, but is no better than guessing one value for all. The 16 free-energy barriers to a first reaction on metals were 26% off, mostly too low, which misses (rev-vdW-DF2 was 26% off, mostly too low, and misses). The 14 free-energy barriers to a layer's decomposition on metals were 51% off, mostly too high, which misses, and is no better than guessing one value for all (rev-vdW-DF2 was 50% off, and misses). The worst was four times too high, in a perfect layer that left its fragments no free site, and 3 more layers gave no value. The 10 chances that a precursor reacts at a collision were 4.2 decades off, too high in 8, which misses, and is no better than guessing one value for all (rev-vdW-DF2 was 4.0 decades off, too high in 8, and misses). About half of those references are our estimates from the dose that saturates a face, whereas the calculation is for its best site. The 12 chances that H₂ or CH₄ reacts at a collision with a metal were 1.6 decades off, too high in 12, which passes (rev-vdW-DF2 was 1.0 decades off, too high in 10, and passes). The 43 full layers' densities were 27% off, which misses. On metals the outcome was right for 42 of 43 molecules that react on heating, and 18 of 27 that leave whole, which misses. Another 5 of its slowest cases hadn't ended. No rate was checked for a precursor of Mo, Ru or Hf, on a native oxide, or for any precursor on a layer.", "Outside the rates, energies are electronic ones, extrapolated to no smearing, with no zero-point, thermal or entropy terms and no spin–orbit coupling. They hold for this slab and coverage, and the slab's size wasn't varied for this case.", "The layer is one small, perfect patch, and its neighbours' rearranging adds noise to every energy. A molecule beside a gap, a step or an earlier loss may go much sooner. One that has made further bonds to the face or to its neighbours, which this layer leaves out, may go much later.", "These are calculated steps on ideal slabs, and no forecast of whether or where a film grows, even where the methods agree. A rule that we built on such steps called 22 of 50 published cases of selective deposition rightly (44%), where always saying “no selectivity” gets 25.", "The TiSi₂(001) slab isn't in its lowest form. The values here count from the slab as it was prepared, unless they say otherwise. We didn't test whether a state has taken a lower form."], "doubts": ["Only the scission of one of each molecule's Si–C bonds was searched. Its other bonds may part far sooner.", "Some of these results are doubtful; see the notes after them."], "reactions": [{"sort": "Si–C scission", "equation": "C₄H₁₂NSi* → CH₃* + C₃H₉NSi*", "reacting_bonds": {"where_the_path's_search_began": "with the C brought to a Ti atom bonded to eight Si and two Ti, for the first molecule that was tried", "bonds_to_break": ["Si97–C98"], "pairs_that_the_search_drew_together": ["C98–Ti78"], "bonds_free_to_break_or_stay": ["N107–Ti73"]}, "outcome": "One saddle was found on the path.", "values": [{"quantity": "energy of the highest saddle, from the surface before it", "eV": {"r²SCAN+rVV10": 1.02, "optB88-vdW": 1.07, "rev-vdW-DF2": 0.98, "RPBE": 1.18}, "agreement": "The slab's 3 methods with dispersion agree on the sign, and span 0.09 eV, or 9% of r²SCAN+rVV10's value. RPBE, without dispersion, has the same sign as r²SCAN+rVV10."}, {"quantity": "reaction energy with all the products on the surface, from the surface before it", "eV": {"r²SCAN+rVV10": 0.44, "optB88-vdW": 0.52, "rev-vdW-DF2": 0.5, "RPBE": 0.75}, "agreement": "The slab's 3 methods with dispersion agree on the sign, and span 0.08 eV, or 18% of r²SCAN+rVV10's value. RPBE, without dispersion, has the same sign as r²SCAN+rVV10."}], "states": [{"state": "the path's start", "is": "a minimum", "energy_eV": 0.0, "lengths_Å": {"Si97–C98": 1.88, "C98–Ti78": 3.59, "N107–Ti73": 2.29}}, {"state": "the saddle", "is": "a saddle", "energy_eV": 1.02, "lengths_Å": {"Si97–C98": 2.24, "C98–Ti78": 2.31, "N107–Ti73": 2.21}, "imaginary_wavenumber_per_cm": 155, "bonded_neighbours_Å": {"Ti73": "N107 2.21, 8 Si at 2.63 to 2.87", "Ti78": "H101 2.05, C98 2.31, 9 Si at 2.65 to 2.96", "Si97": "C102 1.92, C98 2.24, N107 1.97, Si86 2.32, Si89 2.49, Ti78 2.96", "C98": "H99 1.09, H100 1.09, H101 1.12, Si97 2.24, Ti78 2.31", "N107": "C106 1.47, C108 1.47, Si97 1.97, Ti73 2.21"}, "loewdin_charges_e": {"Ti73": 0.71, "Ti78": 0.66, "Si97": 0.68, "C98": -0.75, "N107": -0.42, "mean of all atoms": 0.06}, "work_function_eV": 3.1, "dipole_e_Å": 0.67, "other_bonds_since_the_reactants": "Ti78–H101 and Si89–Si97 formed"}, {"state": "the path's end", "is": "a minimum", "energy_eV": 0.44, "lengths_Å": {"Si97–C98": 3.31, "C98–Ti78": 2.16, "N107–Ti73": 2.22}, "bonded_neighbours_Å": {"Ti73": "N107 2.22, 8 Si at 2.61 to 2.86", "Ti78": "C98 2.16, 8 Si at 2.65 to 2.85", "Si97": "N107 1.85, C102 1.90, Si86 2.33, Si89 2.36", "C98": "H99 1.09, H100 1.09, H101 1.09, Ti78 2.16", "N107": "C108 1.48, C106 1.48, Si97 1.85, Ti73 2.22"}, "loewdin_charges_e": {"Ti73": 0.67, "Ti78": 0.74, "Si97": 0.62, "C98": -0.81, "N107": -0.43, "mean of all atoms": 0.06}, "work_function_eV": 3.12, "dipole_e_Å": 0.64, "other_bonds_since_the_reactants": "Si89–Si97 formed"}], "vibrations_at_its_top": {"method": "r²SCAN+rVV10, harmonic, with imaginary wavenumbers written as negative", "moving_atoms": "CH3Si", "zero_point_energy_less_the_reactants_eV": -0.06, "wavenumbers_per_cm": [3124, 3046, 2696, 1457, 1375, 1252, 730, 593, 468, 369, 351, 323, 226, 206, -83]}, "positions_Å": {"the saddle": "Ti73 0.42 2.33 12.56; Ti78 -4.01 0.77 12.57; Si86 -1.32 0.15 12.39; Si89 -2.26 2.87 12.53; Si97 -1.73 1.28 14.38; C98 -3.90 1.02 14.86; H99 -3.95 0.11 15.46; H100 -3.89 1.88 15.54; H101 -4.91 1.11 14.38; C102 -1.49 0.05 15.83; C106 -0.36 3.54 15.42; N107 -0.07 2.28 14.71; C108 1.04 1.62 15.42", "the path's end": "Ti73 0.53 2.36 12.50; Ti78 -4.13 0.73 12.58; Si86 -1.33 0.18 12.57; Si89 -2.27 2.83 12.60; Si97 -1.42 1.59 14.42; C98 -4.57 0.59 14.69; H99 -3.94 -0.19 15.11; H100 -4.34 1.51 15.23; H101 -5.61 0.34 14.91; C102 -1.90 1.17 16.21; C106 0.10 3.61 15.43; N107 0.25 2.34 14.70; C108 1.20 1.46 15.42"}}], "rates": {"about": "Rates are by transition-state theory, from each named method's energies on r²SCAN+rVV10's structures, with a value for each temperature. The spread is the range of the methods' logarithms. rev-vdW-DF2 and optB88-vdW are close kin, so their agreement shows little. Gases are ideal, with their translation, rigid rotation, symmetry number and spin. Calculated vibrations are r²SCAN+rVV10's harmonic ones, of the whole molecule and of the surface's light atoms that it engages. A small imaginary one counts as real, and any under 50 cm⁻¹ is raised to that. Estimated vibrations come from a rule of ours, which turns a gas's rigid motions into soft vibrations and is fitted to calculated ones, so their prefactors are only typical ones. On 919 calculated states, most of them outside that fit, it misses the free energy's thermal part by 12% on average (about 13-fold in a rate at 280 °C), and by far more with bulky ligands, so it's shifted to match a like calculated state where there is one. “At once” marks a constant over kT/h, about 10¹³ s⁻¹, where this theory fails and no spread is given. A reaction's rate is how fast an unreacted site is converted for good, if that were its only reaction. A product can fall back until its by-product leaves, or until a further step uses it up, which is assumed to take a second. Only the time that a site spends unreacted is counted, so a rate can exceed that step's. Tunnelling, other conformers and a weakly bound molecule's free gliding are left out, so the spread isn't the whole error. These are single steps on an ideal face, and not rates of growth.", "celsius": [150, 250, 350, 450], "reactions": [{"equation": "C₄H₁₂NSi* → CH₃* + C₃H₉NSi*", "note": "By r²SCAN+rVV10 at 150 °C its product mostly falls back, so its rate rests on the assumed further step, and would be higher if that is quicker, as when its parts move apart on the metal or one of them desorbs.", "vibrations": "calculated and estimated", "over_its_transition_state": {"log10_prefactor_per_second_at_250_C": 12.9, "arrhenius_activation_energy_eV_at_250_C": {"r²SCAN+rVV10": 0.98, "rev-vdW-DF2": 0.94, "optB88-vdW": 1.03}, "log10_rate_constant_per_second": {"r²SCAN+rVV10": [1.1, 3.4, 4.9, 6.0], "rev-vdW-DF2": [1.6, 3.8, 5.2, 6.3], "optB88-vdW": [0.6, 2.9, 4.5, 5.7], "spread": [1.0, 0.9, 0.7, 0.6]}}, "log10_reverse_rate_constant_per_second": {"r²SCAN+rVV10": [6.1, 7.5, 8.4, 9.2], "rev-vdW-DF2": [7.2, 8.4, 9.2, 9.8], "optB88-vdW": [6.4, 7.7, 8.7, 9.3], "spread": [1.1, 0.9, 0.8, 0.6]}, "log10_rate_of_first_reaching_its_product_per_site_per_second": {"r²SCAN+rVV10": [1.1, 3.4, 4.9, 6.0], "rev-vdW-DF2": [1.6, 3.8, 5.2, 6.3], "optB88-vdW": [0.6, 2.9, 4.5, 5.7], "spread": [1.0, 0.9, 0.7, 0.6]}, "log10_rate_per_site_per_second": {"r²SCAN+rVV10": [-4.9, -4.1, -3.5, -3.2], "rev-vdW-DF2": [-5.5, -4.6, -4.0, -3.5], "optB88-vdW": [-5.8, -4.8, -4.1, -3.7], "spread": [0.9, 0.7, 0.6, 0.5]}}]}, "notes_on_the_results": {"doubts": ["This four-layer slab takes a slight (2×1) distortion, which is calculated and not a measured one.", "In C₄H₁₂NSi* → CH₃* + C₃H₉NSi* nothing was followed to the gas. Its products lie where the path ended, which may be far above their lowest places. So the molecule may decompose nearly as fast as it crosses that top."]}, "run_times": ["r²SCAN+rVV10 relaxation, with the learned potential PET-MAD choosing the steps, 2 runs (150 atoms): 233 to 484 s each on 16 vCPUs (AMD EPYC, Intel Xeon).", "r²SCAN+rVV10 single point, with a search for lower electronic states, 5 runs (150 atoms): 637 to 3,367 s each on 16 vCPUs (AMD EPYC, Intel Xeon).", "search for the step's paths with the learned potential PET-MAD and D3(BJ) (150 atoms): 2,088 s on 32 vCPUs (AMD EPYC).", "r²SCAN+rVV10 search for saddles and their ends in the DFT code, with the learned potential PET-MAD choosing the steps (150 atoms): 3,013 s on 16 vCPUs (Intel Xeon).", "rev-vdW-DF2 single point, with a search for lower electronic states (150 atoms): 935 s on 16 vCPUs (Intel Xeon).", "optB88-vdW single point, with a search for lower electronic states (150 atoms): 1,144 s on 16 vCPUs (Intel Xeon).", "RPBE single point, with a search for lower electronic states (150 atoms): 809 s on 16 vCPUs (Intel Xeon).", "rev-vdW-DF2 single points on 2 structures in the DFT code, with a search for lower electronic states (150 atoms): 812 s on 16 vCPUs (AMD EPYC).", "optB88-vdW single points on 2 structures in the DFT code, with a search for lower electronic states (150 atoms): 1,403 s on 16 vCPUs (Intel Xeon).", "RPBE single points on 2 structures in the DFT code, with a search for lower electronic states (150 atoms): 2,048 s on 16 vCPUs (Intel Xeon).", "r²SCAN+rVV10 force constants by finite differences in the DFT code, 2 runs (150 atoms): 803 to 1,861 s each on 16 vCPUs (AMD EPYC, Intel Xeon)."]}